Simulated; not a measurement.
{"formula": "GdB6", "space_group": "Pm-3m", "property": "relaxed structure and ground state", "method": {"name": "vdW-DF3-opt2", "program": "VASP 6.6.1", "in_general": "The crystal is relaxed with density functional theory in VASP, a plane-wave PAW code, using vdW-DF3-opt2, a nonlocal van der Waals functional, with spin. DFT starts from a learned potential's guess (PET-MAD or PET-OMat) where that lies near the starting structure, and from the starting structure too where the guess goes far. A few collinear magnetic orders are tried wherever a moment survives, and the relaxation keeps the starting symmetry unless such an order lowers it. All this is at 0 K, for perfectly ordered crystals, without zero-point energy, spin–orbit coupling or a Hubbard U. VASP gives the energies, forces and stresses, and our own optimiser moves the atoms and the cell, with the stress corrected for the finite cutoff."}, "caution": "Some of these results are doubtful; see the notes after them.", "values": {"volume_Å3_per_atom": 9.83, "density_g_per_cm3": 5.36, "formation_energy_eV_per_atom": -0.466, "band_gap_eV": 0.0, "magnetic_order": "antiferromagnetic", "net_spin_moment_μB_per_formula_unit": 0.0, "largest_atomic_spin_moment_μB": 6.77}, "structure": {"cell": {"a": 4.098}, "sites": [["Gd", "1a", 0, 0, 0], ["B", "6f", 0.1988, 0.5, 0.5]], "relaxed_in": "vdW-DF3-opt2", "starting_structure": "a measured one from the Crystallography Open Database", "before_relaxation": {"space_group": "Pm-3m", "cell": {"a": 4.112}, "sites": [["Gd", "1a", 0, 0, 0], ["B", "6f", 0.207, 0.5, 0.5]]}}, "measured": ["Measured at an unlisted temperature: a = 4.112 Å (Comptes Rendus Hebdomadaires des Seances de l'Academie des Sciences 234, 2621, 1952; COD 1009053). The relaxed volume is 1.0% smaller. In the measured cell, the relaxed fractional coordinates put every atom within 0.04 Å of its measured place."], "notes_on_the_results": {"notes": ["Relaxed GdB₆: space group Pm-3m, 7 atoms in the primitive cell, 9.83 Å³ per atom, 5.36 g/cm³", "Neighbours: Gd has 24 B at 3.01 Å. B has 5 B (1 at 1.63 and 4 at 1.75 Å) and 4 Gd at 3.01 Å.", "Formation energy: −0.466 eV per atom, from hcp Gd (space group P6_3/mmc, antiferromagnetic in vdW-DF3-opt2, unlike the real metal) and α-rhombohedral B (space group R-3m).", "Magnetism: undecided, since the lowest states are too close to rank with confidence. One has a net moment of 6.7 μB per formula unit, and the results here are for another, which is antiferromagnetic, with no net moment. Spins are opposed in 2/3 of the Gd–Gd pairs at 4.10 Å and in 2/3 at 5.79 Å. The spins form alternating (110) layers, 2.9 Å apart. The moments within atomic spheres, whose radii are about 0.4 of each atom's shortest bond and so grow with it, are Gd ±6.77 μB.", "This is the lowest state found from four collinear starts. On the structure relaxed from parallel spins, rougher runs with fewer k-points give the states these energies in meV per Gd, by the share of Gd–Gd pairs that are opposed: this order (2/3 at 4.10 Å), −2.8; parallel, 0; all at 4.10 Å, +5.0; 1/3 at 4.10 Å, +11.6. With the full k-points, and relaxed only where that promised a gain, this state lies 5.6 meV per Gd below parallel spins. This order promised next to none, so its structure is the one to which the parallel start relaxed.", "Band gap (vdW-DF3-opt2): none, so it is a metal. Its electrons could fill whole bands, but these overlap the next by at least 1.84 eV. The density of states at the Fermi level, averaged over about 0.1 eV, is 0.25 per eV per atom."]}, "run_times": {"this_calculation": ["VASP, vdW-DF3-opt2 single point, 9 runs (spin-polarised): from 19 s (7 atoms, 5×5×5 k-mesh, light settings) to 92 s (14 atoms, 432 k-points) on 16 vCPUs, summing to 7.6 min.", "The learned potential PET-OMat, finite-difference Hessian to precondition DFT's relaxation (7 atoms): 7 s on 4 vCPUs (AMD EPYC).", "VASP, vdW-DF3-opt2 relaxation (7 atoms, 250 k-points, spin-polarised, 3 steps): 58 s on 16 vCPUs (AMD EPYC).", "VASP, vdW-DF3-opt2 single point with band energies (14 atoms, 432 k-points, bands at 108 k-points, spin-polarised): 4.4 min on 16 vCPUs (Intel Xeon).", "Together these used 3.5 vCPU-hours."]}}